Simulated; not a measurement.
{"material": "amorphous Si₇₃La₂₇ oxide", "family": "silicate glasses and oxynitrides", "design": {"base": "Si", "second": "La", "second_percent": 27, "third": null, "third_percent": 0, "fourth": null, "fourth_percent": 0, "nitrogen": 0}, "nominal_atomic_percent": {"La": 9.42, "O": 65.1, "Si": 25.48}, "method": "One cell of this glass, which learned potentials quenched from the melt and DFT then relaxed. One cell's values scatter about the glass's. Springs kept the hot anions from pairing. So fast a quench leaves more disorder than a real glass has, and the composition may really crystallise or unmix. VASP then calculated the cells in r²SCAN+rVV10 at one k-point, without spin. A cell counts as relaxed if no force is over 0.15 eV/Å. A learned potential proposes how the ions follow a strain or a field, and directions in which it slides are pinned. That can leave one cell's modulus a fifth too high. The moduli are Voigt's averages, an upper bound. Neighbours are counted within 1.32 times the cation's usual distance to its three nearest anions, and their means are over the cations. The mean bond length averages each kind of bond's median. The formation energy is from the elements' crystals and molecules, whose runs had their own cutoff and k-meshes, with no correction. The electrons' responses are plain r²SCAN's. The spectrum is of independent electrons on a finer mesh, with the empty bands raised by HSE06's shift. Tauc's line is fitted where α is 30,000 to 200,000 per cm, and no gap is given where it ends well below the cells' lowest transitions. The index is at 633 nm, from ε∞ in a finite field, with that spectrum's dispersion.", "check_against_measurements": {"summary": "Against measurements on dense films and bulk glasses of oxides and oxynitrides, this method's mean error, and its root-mean-square error in a change, were: density 1% low and 5% (45 cases); Young's modulus 18% low and 21% (29 cases); index 1% high and 3% (34 cases); dielectric constant κ 3% low and 37% (76 cases); Tauc gap 13% low and 23% (31 cases, and 1 with no value). Over amorphous materials of all sorts, they were 1% high and 2% for 50 bond lengths, and 1% high and 13% for 53 coordination numbers. No formation energy or thermal conductivity was compared.", "properties": {"density": {"bar": "met", "least_change_taken_as_resolved": "12%"}, "Young's modulus": {"bar": "missed, with an error in a change of 21% (23% among films), against a bar of 11% and 64% for predicting no change", "least_change_taken_as_resolved": "26%"}, "refractive index": {"bar": "missed, with an error in a change of 4.1% among films, against a bar of 3.5% and 19% for predicting no change", "least_change_taken_as_resolved": "7%"}, "dielectric constant κ": {"bar": "missed, with an error in a change of 37% (45% among films), against a bar of 15% and 90% for predicting no change", "least_change_taken_as_resolved": "57%"}, "Tauc gap": {"bar": "missed, with an error in a change of 23%, against a bar of 9% and 39% for predicting no change", "least_change_taken_as_resolved": "26%"}, "mean bond length": {"bar": "missed, with an error in a change of 2.7% among films, against a bar of 2% and 22% for predicting no change", "least_change_taken_as_resolved": "4%"}, "mean coordination number": {"bar": "missed, with an error in a change of 13% (15% among films), against a bar of 10% and 69% for predicting no change", "least_change_taken_as_resolved": "17%"}}}, "atoms_in_the_cell": {"La": 10, "O": 67, "Si": 26}, "density_g_per_cm3": 3.478, "youngs_modulus_gpa": 62.729, "mean_coordination": 4.639, "mean_bond_length_angstrom": 1.944, "formation_energy_ev_per_atom": -3.205, "bulk_modulus_gpa": 43.943, "shear_modulus_gpa": 24.851, "failures": [], "structure_from_the_learned_potential": {"cubic_cell_side_angstrom": 11.503, "positions_angstrom": {"La": [[6.398, 1.853, 4.214], [11.342, 6.061, 3.149], [3.833, 10.49, 3.565], [3.673, 3.488, 2.408], [2.268, 10.552, 7.606], [11.073, 8.242, 5.975], [6.234, 4.754, 11.317], [1.006, 3.152, 7.56], [5.046, 8.181, 6.577], [6.406, 0.137, 7.667]], "O": [[4.465, 10.035, 7.541], [3.117, 1.116, 10.254], [0.033, 9.599, 0.933], [5.871, 5.429, 6.525], [3.746, 10.205, 11.171], [4.657, 5.587, 1.661], [10.046, 9.376, 10.278], [2.886, 11.467, 5.526], [10.697, 5.029, 10.158], [5.576, 0.107, 9.852], [9.707, 1.339, 3.999], [9.466, 2.694, 10.45], [3.929, 6.109, 4.935], [2.12, 9.836, 2.417], [2.097, 3.398, 9.488], [6.277, 10.944, 4.079], [0.647, 0.761, 8.247], [7.703, 9.482, 9.102], [1.385, 8.291, 7.449], [2.514, 2.6, 5.911], [2.669, 8.445, 9.61], [9.777, 8.376, 7.814], [0.222, 7.421, 10.932], [9.663, 11.028, 8.237], [7.078, 9.697, 6.256], [3.617, 6.848, 7.754], [6.612, 4.777, 9.077], [8.475, 4.804, 0.232], [5.154, 3.868, 4.379], [1.326, 4.234, 2.527], [5.002, 1.454, 6.133], [5.038, 8.015, 2.667], [9.634, 7.797, 0.86], [5.323, 8.438, 9.911], [8.398, 5.331, 7.068], [0.017, 10.512, 6.447], [4.725, 0.855, 0.761], [6.822, 7.194, 8.156], [1.819, 2.647, 0.53], [7.892, 1.287, 5.871], [1.328, 5.233, 0.13], [7.801, 1.594, 8.718], [2.665, 6.952, 2.785], [6.916, 2.297, 11.132], [3.925, 1.493, 3.78], [3.201, 8.566, 4.937], [6.395, 6.176, 4.108], [7.529, 7.392, 10.739], [8.542, 0.271, 10.987], [4.147, 3.417, 11.336], [5.964, 2.879, 1.94], [9.183, 3.528, 5.279], [1.276, 6.584, 4.929], [1.379, 6.118, 9.04], [11.48, 8.309, 3.256], [7.295, 7.066, 1.754], [10.462, 1.535, 6.569], [8.995, 10.37, 4.457], [7.078, 0.549, 1.623], [9.896, 6.087, 4.945], [10.971, 4.655, 6.879], [11.428, 10.878, 3.369], [3.733, 7.685, 0.381], [10.8, 3.791, 0.948], [7.308, 8.559, 3.906], [7.651, 9.566, 0.76], [9.395, 11.142, 1.939]], "Si": [[3.983, 7.024, 1.823], [4.332, 0.176, 10.8], [9.351, 9.53, 8.804], [0.549, 9.627, 2.493], [6.133, 1.666, 0.911], [6.963, 5.558, 7.755], [10.914, 0.166, 7.392], [9.775, 4.105, 11.177], [6.512, 7.433, 3.123], [3.886, 8.699, 10.635], [8.049, 7.992, 0.661], [2.274, 7.344, 8.413], [10.775, 8.587, 11.465], [3.526, 1.471, 5.427], [6.848, 8.155, 9.471], [7.41, 9.978, 4.723], [2.854, 2.694, 10.679], [5.335, 5.301, 4.999], [2.714, 7.101, 4.456], [0.526, 5.93, 10.392], [9.308, 1.919, 5.496], [8.187, 11.106, 0.898], [9.63, 4.926, 6.075], [0.911, 3.907, 1.005], [8.199, 1.693, 10.216], [9.887, 11.318, 3.468]]}}, "structure_relaxed_by_dft": {"cubic_cell_side_angstrom": 11.506, "positions_angstrom": {"La": [[6.405, 1.875, 4.208], [11.34, 6.036, 3.164], [3.846, 10.499, 3.504], [3.67, 3.485, 2.386], [2.28, 10.516, 7.55], [11.054, 8.224, 5.97], [6.218, 4.753, 11.309], [1.011, 3.103, 7.559], [5.109, 8.19, 6.563], [6.399, 0.172, 7.672]], "O": [[4.487, 10.039, 7.514], [3.092, 1.109, 10.285], [0.023, 9.619, 0.926], [5.884, 5.437, 6.523], [3.749, 10.211, 11.213], [4.652, 5.587, 1.634], [10.065, 9.376, 10.257], [2.902, 11.454, 5.481], [10.697, 5.075, 10.183], [5.555, 0.126, 9.857], [9.73, 1.338, 4.013], [9.475, 2.724, 10.472], [3.913, 6.11, 4.973], [2.116, 9.766, 2.43], [2.094, 3.409, 9.499], [6.282, 10.968, 4.077], [0.667, 0.711, 8.225], [7.699, 9.478, 9.124], [1.386, 8.274, 7.43], [2.5, 2.575, 5.902], [2.661, 8.496, 9.592], [9.756, 8.353, 7.806], [0.275, 7.453, 10.923], [9.665, 11.013, 8.227], [7.11, 9.755, 6.289], [3.667, 6.898, 7.775], [6.578, 4.751, 9.075], [8.458, 4.832, 0.241], [5.127, 3.863, 4.388], [1.327, 4.236, 2.543], [5.001, 1.462, 6.115], [5.043, 8.026, 2.619], [9.661, 7.771, 0.816], [5.312, 8.461, 9.927], [8.404, 5.322, 7.103], [11.497, 10.495, 6.409], [4.727, 0.858, 0.778], [6.821, 7.182, 8.187], [1.797, 2.654, 0.536], [7.888, 1.255, 5.857], [1.332, 5.243, 0.145], [7.84, 1.604, 8.712], [2.677, 6.94, 2.794], [6.925, 2.3, 11.13], [3.928, 1.501, 3.753], [3.259, 8.583, 4.924], [6.356, 6.164, 4.086], [7.495, 7.384, 10.768], [8.565, 0.284, 10.984], [4.143, 3.39, 11.357], [5.975, 2.884, 1.938], [9.154, 3.515, 5.306], [1.273, 6.636, 4.93], [1.421, 6.13, 9.057], [11.429, 8.301, 3.235], [7.351, 7.088, 1.806], [10.452, 1.519, 6.585], [8.994, 10.361, 4.424], [7.086, 0.544, 1.611], [9.902, 6.063, 4.977], [10.971, 4.612, 6.903], [11.445, 10.876, 3.367], [3.688, 7.673, 0.359], [10.791, 3.832, 0.967], [7.23, 8.554, 3.996], [7.692, 9.566, 0.765], [9.419, 11.18, 1.93]], "Si": [[3.973, 7.024, 1.803], [4.32, 0.181, 10.821], [9.34, 9.517, 8.796], [0.535, 9.611, 2.487], [6.143, 1.667, 0.908], [6.959, 5.551, 7.769], [10.915, 0.139, 7.38], [9.768, 4.144, 11.191], [6.501, 7.442, 3.133], [3.867, 8.715, 10.641], [8.072, 7.983, 0.669], [2.297, 7.361, 8.412], [10.798, 8.596, 11.449], [3.527, 1.463, 5.398], [6.833, 8.157, 9.494], [7.41, 10.007, 4.739], [2.835, 2.689, 10.694], [5.315, 5.299, 5.01], [2.727, 7.122, 4.461], [0.548, 5.949, 10.399], [9.304, 1.906, 5.508], [8.211, 11.115, 0.891], [9.627, 4.903, 6.108], [0.901, 3.92, 1.018], [8.22, 1.708, 10.219], [9.905, 11.324, 3.46]]}}, "run_times": ["melt and quench on the learned potential PET-MAD-S 1.6 (with VASP's single points, to correct its pressure), 6 runs (98 to 103 atoms): 3,551 to 8,904 s each on 4 vCPUs (AMD EPYC, Intel Xeon).", "r²SCAN+rVV10 relaxation in VASP, 6 runs (98 to 103 atoms): 440 to 2,833 s each on 16 vCPUs (AMD EPYC, Intel Xeon).", "r²SCAN response to a field in VASP, 4 runs (98 to 103 atoms): 1,126 to 2,408 s each on 16 vCPUs (AMD EPYC, Intel Xeon).", "r²SCAN+rVV10 force constants in VASP, 4 runs (98 to 103 atoms): 699 to 1,013 s each on 16 vCPUs (AMD EPYC, Intel Xeon).", "r²SCAN+rVV10 elastic constants in VASP, 6 runs (98 to 103 atoms): 720 to 1,798 s each on 16 vCPUs (AMD EPYC, Intel Xeon).", "HSE06 levels in VASP, 4 runs (98 to 103 atoms): 127 to 337 s each on 16 vCPUs (AMD EPYC, Intel Xeon).", "r²SCAN optical spectrum in VASP, 4 runs (98 to 103 atoms): 666 to 1,087 s each on 16 vCPUs (AMD EPYC, Intel Xeon).", "r²SCAN response to a field in VASP (again, by damped steps, as the Born charges had missed their sum rule), 2 runs (98 to 103 atoms): 1,337 to 2,322 s each on 16 vCPUs (AMD EPYC, Intel Xeon)."]}